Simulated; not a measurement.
{"formula": "YPO4", "space_group": "I4_1/amd", "property": "point defect", "of": {"defect": "Hf on Y's site"}, "method": {"name": "r²SCAN supercell at one k-point, searched from several starting structures in PBEsol, relaxed in VASP, given its energies by single points in our DFT code, corrected for its size, and set against HSE06's band edges", "program": "VASP 6.6.1 for the supercells' structures, with our DFT code for their energies, our DFT code for the band edges and the permittivity, and pydefect 0.10.1 for the correction", "known_error": "Twenty donors' levels were 0.15 eV from measured ones on average, but the seven deeper than 0.1 eV were 0.4 off and the worst 1.4; formation energies were 0.5 eV off for Schottky and Frenkel pairs, nearly all in halides, and a like calculation of neutral oxygen vacancies was 0.8 eV off. All those tests but the oxygen vacancies' had VASP's energies for the supercells, and not our DFT code's. The cells weren't relaxed again in our DFT code, which would usually change the energies only slightly. A capture's relaxation and emission peak are more sensitive to that."}, "notes": ["Charges from +1 to −1 were calculated, in a supercell of 72 atoms whose images lie 9.8 Å apart. There, at one mean-value k-point, away from Γ, VASP relaxed twelve defect structures with PBEsol, and then, with r²SCAN, the best at each charge that the defect held. A relaxation stops, often at its first step in the second functional, once it is predicted to gain under 4 meV more in the first or 8 meV in the second, and that gain is counted. One that runs out of steps may have up to 50 meV left. The size correction (after Kumagai and Oba) uses a static permittivity of 8.2 to 9.3 by axis.", "Where Hf has a partly filled d or f shell, its levels are less sure, since r²SCAN misplaces such a shell.", "Spin–orbit coupling is left out, though it is strong in the 5d shell of Hf, so any level or spin that involves that shell is less sure.", "The remaining notes are on the crystal's structure and ground state.", "The gap in r²SCAN is typically 20 to 30% too narrow, by our tests."], "caution": "Some of these results are doubtful; see the notes after them.", "values": {"host_band_gap_eV": 7.82, "stable_charges": [1, 0, -1], "transition_levels": [{"charges": "+1/0", "above_valence_band_eV": 5.92, "below_conduction_band_eV": 1.9}, {"charges": "0/-1", "above_valence_band_eV": 7.39, "below_conduction_band_eV": 0.43}], "formation_energy_with_fermi_level_at_valence_band_top_eV": {"+1": -3.47, "0": 2.45, "-1": 9.85}, "formation_energy_with_fermi_level_in_mid_gap_eV": 0.44, "growth_for_these_energies": {"favours_the_defect": "most", "chemical_potentials_from_elements_at_0_K_eV": {"Hf": -4.3, "Y": -5.6}, "in_equilibrium_with": ["elemental P", "solid HfO₂ from the Materials Project", "solid Hf₂O(PO₄)₂ from the Materials Project"]}, "unpaired_electrons": {"+1": 0, "0": 1, "-1": 2}, "capture_of_a_carrier": {"charge_before": 0, "captures": "hole", "zero_phonon_line_eV": 5.92, "relaxation_energy_eV": null, "mean_phonon_energy_meV": null, "huang_rhys_factor": null, "classical_barrier_to_nonradiative_capture_eV": null, "emission_peak_if_radiative_eV": null, "emission_width_at_300_K_eV": null}}, "structure": {"origin_choice": 2, "cell": {"a": 6.904, "c": 6.026}, "sites": [["Y", "4a", 0, 0.75, 0.125], ["P", "4b", 0, 0.25, 0.375], ["O", "16h", 0, 0.0754, 0.2157]], "relaxed_in": "r²SCAN", "starting_structure": "a measured one from the Crystallography Open Database"}, "ground_state": {"method": "r²SCAN", "program": "our DFT code", "energy_above_hull_meV_per_atom": 0, "magnetic_order": "none"}, "notes_on_the_results": {"notes": ["Aligned by the mean electrostatic potential, HSE06's valence-band top lies 0.83 eV below r²SCAN's, and its conduction-band bottom 0.38 eV above r²SCAN's, whose gap is 6.61 eV with the supercell's settings. Unless it is said below, a deep level stays put while those edges move, so its depth changes by that edge's shift.", "The formation energies and levels are from single points in our DFT code with r²SCAN, at the same k-point, on the structures that VASP relaxed: the perfect cell's and the defect's at charges of +1, 0 and −1. The elements' energies are our DFT code's too, as the chemical potentials are. The structures, the spins, the orbitals that decide which states count and the relaxation that follows a capture are VASP's. So are r²SCAN's own gap and band edges above, and the energy by which the perfect crystal traps a carrier, which therefore compares only roughly with the energies here.", "At a charge of +1, it has 8 O at 2.19 to 2.25 Å, where Y had 8 O at 2.31 to 2.38 Å. At a charge of 0, with one unpaired electron and 94% of the atoms' spin on one Hf, it has 8 O at 2.27 to 2.30 Å, where Y had 8 O at 2.31 to 2.38 Å. At a charge of −1, with two unpaired electrons and 69% of the atoms' spin on one Hf, it has 7 O at 2.18 to 2.50 Å, where Y had 8 O at 2.31 to 2.38 Å (of which 1 O is now 2.74 Å away), and lies 0.4 Å off the site.", "At a charge of 0 the defect can capture a hole from the valence-band top, which frees 5.92 eV. The energy that the atoms then give to phonons is too sensitive to the small forces that were left on the initial structure, so it isn't given, and nor is what follows from it. Any error in HSE06's gap passes into these energies. Transitions within Hf's own d or f shells weren't calculated. The hole is taken from its band's edge, though by this method it first traps itself in this crystal, by 0.53 eV, which would lower the zero-phonon line by as much.", "O₂ is taken as no richer than at 1000 K and 1 bar, and all else is at 0 K. With the Fermi level less than 3.47 eV above the valence-band top its energy is below zero, so it would form until it had pushed the Fermi level back.", "By this method, the last electron at a charge of −1 is bound hardly more deeply, if at all, than one that traps itself in the perfect crystal, which gains 0.53 eV with its self-interaction avoided. So it may belong or pass to the host, and that charge may not be stable. Each charge's spin was chosen at a k-point that splits degenerate levels, and in PBEsol unless another came close there, so a higher one may be the true one. Only the nearest neighbours are listed, so longer bonds may be left out. HSE06 often makes so wide a gap too narrow, by a few tenths of an eV or, in the widest, by over 2 eV, so levels may lie further from one edge or both than is given, and one just inside the true gap may be missed. The edges' error also passes into the formation energies of charged states, and of those with a shallow or localised carrier.", "The remaining notes are on the crystal's structure and ground state.", "Learned potentials relaxed some other structures of this formula and put them higher, and DFT didn't calculate them, so one may still be lower."]}, "run_times": {"this_property": ["Our DFT code, r²SCAN single point, 5 runs: from 6 s (12 atoms, 4×4×4 k-mesh) to 61 s (72 atoms, 1 k-point, spin-polarised, charged cell) on 4 vCPUs, summing to 2.9 min.", "Our DFT code, HSE06 single point with band energies (12 atoms, 32 k-points, bands at 3 k-points): 19 s on 16 vCPUs (AMD EPYC).", "Our DFT code, r²SCAN single point with band energies (12 atoms, 5×5×5 k-mesh, bands at 4 k-points): 7 s on 4 vCPUs (AMD EPYC).", "Our DFT code, r²SCAN DFPT Γ-point phonons, permittivity and Born charges with their ground state (12 atoms, 4×4×4 k-mesh, further k-points of its own for the field's response): 24 s on 16 vCPUs (Intel Xeon).", "pydefect, finite-size charge corrections, 13 runs: 2 to 3 s each on 4 vCPUs (AMD EPYC), summing to 36 s.", "Its runs, timed or not, include those on the perfect crystal, and any on an element, but not those behind its hull of competing phases."]}}